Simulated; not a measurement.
{"subject": "Segregation of P in place of Al to the (112)[1-10] symmetric tilt boundary of CuAl2 (θ phase)", "series": ["Guests in place of Al at the (112)[1-10] symmetric tilt boundary of CuAl2 (θ phase), in which the guest changes", "P in place of Al at the grain boundaries of CuAl2 (θ phase), in which the boundary changes"], "method": "Plane-wave PAW r²SCAN, at a cutoff of 450 eV, with no spin–orbit coupling, zero-point energy or entropy. The periodic cell has 138 sites and one guest for every 0.83 nm² of the boundary, 9.8 Å from its images. Its size is fixed, and its second boundary, whose atoms are held, is 12.1 Å away. The learned potential PET-MAD proposed forms at the boundary from 124 starts. r²SCAN relaxed 8 of those forms, mostly the likeliest to be lowest. The perfect crystal, in a cell of 96 sites, was searched likewise. Throughout, the perfect crystal included, the guest replaces one Al atom. It may prefer another sort of site, which isn't compared here. A guest beside a vacancy wasn't tried, and a large one may lie lower there. Relaxations ran to 0.015 eV/Å, looser than the program's default, on 6 k-points with a Gaussian smearing of 0.25 eV. Each energy is a single point on 31 k-points, at a smearing of 0.15 eV, with a search for lower electronic states, extrapolated to no smearing. In those the program solves a few k-points and interpolates to the rest, which isn't its default, and the search's trials take a coarser mesh. The other cells' meshes are about as dense. The other methods are such single points on r²SCAN's lowest structures, scaled to their own volume of CuAl2: PBEsol (360 eV, lengths × 1.0011) and RPBE (360 eV, lengths × 1.0199). Neighbours are an element's atoms up to 1.25 times as far as its nearest. A Bader charge is left out where the program warned that the basins are ill-defined. A segregation energy is a form's energy less that of the guest's lowest form in the perfect crystal, so a negative one means that the boundary binds it. Whether the guest would dissolve or precipitate isn't tested.", "known_errors": "In our tests on 6 cases in conducting compounds, twice the area moved the lowest segregation energy by 0.03 eV on average (3% of the mean size, and at most 0.05 eV), and the change in the work of separation by 0.02 eV on average (2% of the mean size, and at most 0.03 eV). Harder searches on other potentials found a form over 0.05 eV lower, in the bulk or at the boundary, in 1 of 20 random cases, and on the faces in 1 of 20. The wider cells were of NiAl, RuAl and TiN, the searches were in those, ZrN and TaN, and neither had a silicide or an antisite.", "lab_check": "Too few measurements could be compared to pass or fail our segregation energies in conducting compounds. Against the only one, a loosely measured free energy in NiAl, r²SCAN bound the guest too strongly, by 438% of the measured size.", "clean_boundary": {"method": "r²SCAN", "crystal": "θ phase", "disorientation_deg": 59.03, "energy_J_m2": 0.232, "excess_volume_A": 0.06, "work_of_separation_J_m2": 2.27, "roomiest_hole_radius_A": 2.33, "roomiest_hole_radius_in_the_bulk_A": 1.85, "repeat_in_coincidence_cells": 2, "found_by": "A search of 14,672 trials on interatomic potentials, ranked by the learned PET-MAD, varied the grains' slide, the boundary's number of atoms and its repeat, at the crystal's composition. r²SCAN relaxed the lowest candidates, and this is the lowest of those that ended soundly, or the simplest that ties with it."}, "in_the_perfect_crystal": [{"form": "in place of Al", "r²SCAN": {"site_without_the_guest": {"neighbours": "4 Cu at a mean 2.56 Å and 11 Al at a mean 3.04 Å", "Voronoi_volume_A3": 15.6}, "guest_off_that_site_A": 0.88, "guest_to_neighbours_A": {"Cu": [2.38, 2.38], "Al": [2.44, 2.47, 2.47, 2.66]}, "guest_Voronoi_volume_A3": 15.4, "largest_move_of_the_host_A": 0.17, "guest_Bader_charge_e": -1.75}}], "at_the_boundary": [{"form": "in place of Al, 0.2 Å from the plane", "such_places_per_nm2": 1.21, "r²SCAN": {"site_without_the_guest": {"neighbours": "3 Cu at a mean 2.46 Å and 9 Al at a mean 2.89 Å", "Voronoi_volume_A3": 14.9}, "guest_off_that_site_A": 0.59, "guest_to_neighbours_A": {"Cu": [2.32, 2.43, 2.89], "Al": [2.36, 2.45, 2.71, 2.73]}, "guest_Voronoi_volume_A3": 14.6, "largest_move_of_the_host_A": 0.73, "segregation_energy_eV": -0.28}}, {"form": "in place of Al, 2.0 Å from the plane (the roomiest site)", "such_places_per_nm2": 1.21, "r²SCAN": {"site_without_the_guest": {"neighbours": "3 Cu at a mean 2.65 Å and 9 Al at a mean 3.03 Å", "Voronoi_volume_A3": 17.6}, "guest_off_that_site_A": 1.0, "guest_to_neighbours_A": {"Cu": [2.36, 2.4], "Al": [2.56, 2.57, 2.58, 2.6, 2.89]}, "guest_Voronoi_volume_A3": 16.3, "largest_move_of_the_host_A": 0.31, "guest_Bader_charge_e": -1.75, "segregation_energy_eV": -0.2}}, {"form": "in place of Al, 1.9 Å from the plane", "such_places_per_nm2": 1.21, "r²SCAN": {"site_without_the_guest": {"neighbours": "4 Cu at a mean 2.68 Å and 9 Al at a mean 2.99 Å", "Voronoi_volume_A3": 16.2}, "guest_off_that_site_A": 0.62, "guest_to_neighbours_A": {"Cu": [2.44, 2.44, 2.5], "Al": [2.52, 2.61, 2.65, 2.66, 3.07, 3.14]}, "guest_Voronoi_volume_A3": 15.0, "largest_move_of_the_host_A": 0.47, "guest_Bader_charge_e": -1.59, "segregation_energy_eV": -0.08}}, {"form": "in place of Al, 2.3 Å from the plane", "such_places_per_nm2": 1.21, "r²SCAN": {"site_without_the_guest": {"neighbours": "3 Cu at a mean 2.54 Å and 10 Al at a mean 2.96 Å", "Voronoi_volume_A3": 15.9}, "guest_off_that_site_A": 0.71, "guest_to_neighbours_A": {"Cu": [2.34, 2.4], "Al": [2.48, 2.51, 2.53, 2.71, 2.71]}, "guest_Voronoi_volume_A3": 15.5, "largest_move_of_the_host_A": 0.31, "segregation_energy_eV": -0.03}}, {"form": "in place of Al, 2.0 Å from the plane", "such_places_per_nm2": 1.21, "r²SCAN": {"site_without_the_guest": {"neighbours": "4 Cu at a mean 2.61 Å and 9 Al at a mean 2.98 Å", "Voronoi_volume_A3": 16.0}, "guest_to_neighbours_A": {"Cu": [2.42, 2.43, 2.62], "Al": [2.52, 2.56, 2.65, 2.77, 3.13]}, "guest_Voronoi_volume_A3": 15.3, "largest_move_of_the_host_A": 0.36, "segregation_energy_eV": 0.02}}, {"form": "in place of Al, 0.2 Å from the plane", "such_places_per_nm2": 1.21, "r²SCAN": {"site_without_the_guest": {"neighbours": "5 Cu at a mean 2.62 Å and 6 Al at a mean 2.83 Å", "Voronoi_volume_A3": 15.3}, "guest_off_that_site_A": 0.49, "guest_to_neighbours_A": {"Cu": [2.34, 2.46, 2.51, 2.61], "Al": [2.41, 2.49, 2.62, 2.86]}, "guest_Voronoi_volume_A3": 14.9, "largest_move_of_the_host_A": 0.52, "guest_Bader_charge_e": -1.56, "segregation_energy_eV": 0.09}}, {"form": "in place of Al, 0.7 Å from the plane (the tightest site)", "such_places_per_nm2": 1.21, "r²SCAN": {"site_without_the_guest": {"neighbours": "6 Cu at a mean 2.57 Å and 6 Al at a mean 2.82 Å", "Voronoi_volume_A3": 13.7}, "guest_to_neighbours_A": {"Cu": [2.44, 2.49, 2.52, 2.56, 2.83], "Al": [2.48, 2.54, 2.71, 2.76]}, "guest_Voronoi_volume_A3": 13.9, "largest_move_of_the_host_A": 0.38, "segregation_energy_eV": 0.51}}], "lowest_form": {"segregation_energy_eV": {"r²SCAN": -0.28, "PBEsol": -0.28, "RPBE": -0.25}, "agreement": "The methods agree on the sign. In r²SCAN, PBEsol and RPBE the boundary binds the guest. They span 0.03 eV, or 11% of the largest."}, "cohesion": {"method": "The cell is parted at the weakest cut that was found for the clean boundary (others may be as weak) by 13 Å of vacuum, with a dipole correction, and relaxed. The change in the work of separation is the guest's energy on the faces less that in its lowest form at the boundary (Rice and Wang's measure), so a positive one strengthens it and a negative one embrittles it. This is ideal brittle parting, with no plasticity, and it matters only as far as the guest gathers there. r²SCAN relaxed 3 of the potential's forms on the faces.", "lab_check": "Too few measurements could be compared to pass or fail our changes to cohesion in conducting compounds. r²SCAN had the right sign for 0 of 2 guests that mechanical tests find to strengthen NiAl's boundaries, or for 2 of 2 with the guest left where the cut finds it. No other compound was checked.", "doubts": ["Some of these results are doubtful; see the notes after them."], "with_the_guest_in_its_lowest_form_on_or_just_under_either_face": {"form": "in place of Al, 0.2 Å beneath the outermost plane of a face that ends in Al", "r²SCAN": {"site_without_the_guest": {"neighbours": "3 Cu at a mean 2.51 Å and 3 Al at a mean 2.72 Å"}, "guest_to_neighbours_A": {"Cu": [2.32, 2.56, 2.57], "Al": [2.44, 2.44, 2.85]}, "largest_move_of_the_host_A": 0.13, "guest_Bader_charge_e": -1.49, "change_in_work_function_eV": 0.07, "segregation_energy_eV": -1.65}, "change_in_work_of_separation_eV_per_guest": {"r²SCAN": -1.37, "PBEsol": -1.24, "RPBE": -1.22}, "at_this_coverage": {"r²SCAN": {"J_m2": -0.27, "percent_of_the_clean_work": -11.7}}, "agreement": "The methods agree on the sign. In r²SCAN, PBEsol and RPBE it lowers the work of separation of the boundary. They span 0.15 eV, or 11% of the largest."}, "with_the_guest_left_where_that_cut_finds_it": {"form": "in place of Al, in the outermost plane of a face", "r²SCAN": {"site_without_the_guest": {"neighbours": "2 Cu at a mean 2.68 Å and 4 Al at a mean 2.79 Å"}, "guest_off_that_site_A": 0.66, "guest_to_neighbours_A": {"Cu": [2.37, 2.39], "Al": [2.37, 2.4]}, "largest_move_of_the_host_A": 0.37, "guest_Bader_charge_e": -1.32, "change_in_work_function_eV": -0.01, "segregation_energy_eV": -1.46}, "change_in_work_of_separation_eV_per_guest": {"r²SCAN": -1.18, "PBEsol": -1.05, "RPBE": -1.12}, "at_this_coverage": {"r²SCAN": {"J_m2": -0.23, "percent_of_the_clean_work": -10.1}}, "agreement": "The methods agree on the sign. In r²SCAN, PBEsol and RPBE it lowers the work of this parting, which isn't the easiest. They span 0.13 eV, or 11% of the largest."}, "notes_on_the_results": {"doubts": ["Relaxed again without the guest, the host of the form that the cut leaves ends in another form, 0.23 eV below the clean parted cell in r²SCAN. The guest's energies there count from that host. If it takes that form only once the guest has gone, they're too high by as much.", "So its faces are metastable, and the value of a guest that disturbs them is unsure by up to about 0.7 eV."]}}, "structure": {"about": "The lowest form at the boundary, relaxed in r²SCAN, in Å, from the guest outwards. The boundary is normal to z.", "cell": [[8.487, 4.875, 0.0], [0.0, 9.75, 0.0], [0.0, 0.0, 24.134]], "atoms": "P 0.00 0.00 0.00; Cu -2.20 -0.39 0.61; Al 0.53 2.26 -0.40; Cu 0.39 -1.56 1.82; Al 0.47 -0.70 -2.30; Al 1.19 0.94 2.25; Al 2.58 -0.65 0.61; Cu -1.68 -1.83 -1.47; Al -1.70 1.97 1.57; Al -2.48 0.62 -1.72; Al 0.46 -3.10 -0.85; Al -1.78 -0.45 3.01; Cu 2.60 -1.89 -1.54; Al -1.75 -2.87 1.36; Al 3.35 0.60 -1.66; Cu -1.68 3.03 -1.53; Cu 0.38 3.26 1.99; Cu 2.53 -3.11 0.69; Cu -1.64 -0.64 -3.67; Cu 0.38 -0.49 4.14; Al -0.89 1.81 -3.69; Cu 2.57 3.00 -1.52; Al 1.78 1.80 -3.65; Al -3.84 -2.27 -0.28; Al -3.75 2.48 -0.29; Cu 2.57 -0.66 -3.65; Al 2.46 -1.74 3.39; Al 3.88 0.91 2.27; Al 0.80 -4.01 2.10; Al -0.44 1.99 4.20; Cu -3.91 -1.63 2.07; Al -4.20 0.78 2.05; Al 2.47 4.00 0.75; Al -0.84 -3.04 -3.71; Al 0.45 4.30 -2.30; Al -0.43 -2.86 4.21; Al 1.82 -3.09 -3.65; Al -2.41 -4.18 -1.84; Al 0.46 -0.70 -5.12; Al -3.78 -1.90 -3.03; Al -0.84 -5.23 0.23; Al 2.47 3.19 3.54; Al 2.46 0.81 4.89; Al -3.14 2.02 4.25; Al -3.78 0.61 -4.35; Cu -3.94 -0.43 4.25; Cu -3.32 -4.78 0.30; Al -3.11 -2.85 4.25; Al -1.79 -0.55 5.71; Cu -1.67 0.56 -5.78; Cu 0.34 4.43 4.18; Cu 2.57 4.21 -3.67; Al -1.83 -5.21 2.85; Cu 0.34 0.70 6.26; Cu 2.57 0.55 -5.74; Al 3.24 5.43 -1.57; Al -2.43 -1.87 -5.76; Al 1.10 -1.73 6.27; Al 0.45 4.17 -5.11; Al 0.44 1.83 -6.41; Cu -1.65 -5.53 -3.71; Al 3.35 -1.89 -5.74; Al -2.42 3.00 -5.78; Al 1.10 3.14 6.28; Al 0.46 -3.06 -6.42; Al -3.79 -4.26 -4.34; Al 3.34 2.98 -5.74; Cu -1.67 -4.31 -5.78; Al -1.78 1.99 6.95; Cu -3.91 0.73 6.34; Cu 0.34 -4.17 6.28; Al 3.81 -1.71 6.33; Al -1.78 -2.91 6.96; Cu -3.90 -6.50 2.04; Cu -3.93 -5.34 4.23; Al 2.45 5.75 4.87; Al -0.89 -0.69 -7.87; Al -1.79 -5.42 5.64; Al 3.81 3.17 6.32; Al 1.79 -0.73 -7.81; Al 2.45 0.62 7.71; Al -3.79 0.47 -7.17; Cu -1.69 1.78 -7.89; Cu 2.58 5.42 -5.74; Al -3.77 -6.79 -3.05; Al -0.45 -0.60 8.36; Cu 2.56 1.76 -7.81; Cu -3.91 -4.14 6.33; Cu -1.66 -3.08 -7.84; Cu 0.34 1.88 8.37; Cu 2.58 -3.13 -7.82; Cu 0.34 -2.99 8.37; Al -0.90 4.17 -7.86; Al -3.12 -0.55 8.41; Al 1.76 4.15 -7.81; Al -3.79 -4.40 -7.17; Al -0.46 4.26 8.34; Al 0.43 1.74 -9.23; Cu -3.90 1.93 8.41; Al 2.46 -1.71 9.05; Al -3.80 -1.88 -8.56; Cu -3.90 -2.97 8.43; Al 2.46 5.50 7.73; Al 0.47 -3.24 -9.24; Al 2.46 3.15 9.06; Al -1.77 1.70 9.74; Al -2.46 0.43 -9.84; Al 3.18 0.50 -9.81; Al 1.10 0.54 10.28; Al -1.76 -3.07 9.76; Cu -1.71 -1.90 -10.07; Al -3.13 -5.41 8.42; Cu 2.58 -1.93 -9.99; Al 0.38 -0.69 -10.58; Cu -1.82 3.00 -10.09; Cu 2.57 2.94 -9.99; Cu 0.41 -1.87 10.60; Al -2.33 -4.34 -9.79; Cu 0.41 2.98 10.65; Al 3.94 0.72 10.53; Cu -3.87 -1.73 10.55; Al -3.82 -6.72 -8.55; Al 0.36 4.10 -10.77; Al 3.28 5.28 -9.79; Al -1.80 -0.75 11.45; Al 1.06 5.38 10.27; Cu 1.54 1.37 -11.61; Al -0.89 1.61 -11.86; Al 2.48 -1.14 11.82; Al -3.89 1.97 -11.40; Al -3.78 -2.65 -11.34; Al -0.69 -3.26 -11.84; Cu 1.83 -3.60 -11.70; Al 3.87 5.56 10.44; Al -1.71 -5.52 11.18; Al 2.57 3.68 11.82; Cu -3.87 -6.64 10.55; Cu -3.75 -5.34 -11.43"}, "run_times": ["relaxations with the learned potential PET-MAD, which propose the guest's sites, 3 runs (96 to 138 atoms): 62 to 555 s each on 16 vCPUs (AMD EPYC, Intel Xeon).", "r²SCAN relaxation, 23 runs (96 to 138 atoms): 84 to 1,269 s each on 8 vCPUs (AMD EPYC, Intel Xeon).", "r²SCAN single point, with a search for lower electronic states, in the DFT code, 2 runs (96 atoms): 353 to 375 s each on 8 vCPUs (AMD EPYC).", "PBEsol stresses of the perfect crystal, for its lattice, in the DFT code (6 atoms): 51 s on 16 vCPUs (AMD EPYC).", "PBEsol single point, with a search for lower electronic states, in the DFT code, 2 runs (96 atoms): 158 to 202 s each on 8 vCPUs (AMD EPYC, Intel Xeon).", "RPBE stresses of the perfect crystal, for its lattice, in the DFT code (6 atoms): 49 s on 16 vCPUs (AMD EPYC).", "RPBE single point, with a search for lower electronic states, in the DFT code, 2 runs (96 atoms): 138 to 186 s each on 8 vCPUs (AMD EPYC, Intel Xeon).", "r²SCAN single point, with a search for lower electronic states, in the DFT code (138 atoms): 32 s on one H100.", "r²SCAN single point, with a search for lower electronic states, in the DFT code, 10 runs (138 atoms): 309 to 1,278 s each on 16 vCPUs (AMD EPYC, AMD EPYC 9755, Intel Xeon).", "PBEsol single point, with a search for lower electronic states, in the DFT code, 4 runs (138 atoms): 185 to 269 s each on 16 vCPUs (AMD EPYC, Intel Xeon).", "PBEsol single point, with a search for lower electronic states, in the DFT code (138 atoms): 16 s on one H100.", "RPBE single point, with a search for lower electronic states, in the DFT code, 4 runs (138 atoms): 189 to 390 s each on 16 vCPUs (AMD EPYC, Intel Xeon).", "RPBE single point, with a search for lower electronic states, in the DFT code (138 atoms): 16 s on one H200.", "r²SCAN single point, with a search for lower electronic states, in the DFT code (138 atoms): 51 s on one H200.", "PBEsol single point, with a search for lower electronic states, in the DFT code (138 atoms): 28 s on one H200.", "RPBE single point, with a search for lower electronic states, in the DFT code (138 atoms): 23 s on one H100."]}